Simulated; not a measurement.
{"formula": "MnRhIr2", "space_group": "P4/mmm", "property": "magnetic moments under pressure", "method": {"name": "r²SCAN, from cells of slightly less and more volume with the shape and atoms relaxed, at 0 K", "program": "dft", "known_error": "In our tests of r²SCAN on three strongly magnetic metals, the net moment's fall with pressure was within 12% of the measured one in two of them, but three times too small in YFe₂, and in 29 crystals whose d ln m/d ln V was 1 or more, another meta-GGA found no magnetic order in half, and typically differed by a factor of two in the rest."}, "notes": ["The values leave out spin–orbit coupling.", "The remaining notes are on the crystal's structure and ground state.", "r²SCAN can give a metal moments that are too large, or that the real one lacks, and can choose the wrong order."], "caution": "The crystal's structure or ground state is in some doubt; see the notes after the results.", "structure": {"cell": {"a": 3.812, "c": 3.81}, "sites": [["Mn", "1a", 0, 0, 0], ["Rh", "1c", 0.5, 0.5, 0], ["Ir", "2e", 0, 0.5, 0.5]], "relaxed_in": "r²SCAN", "starting_structure": "a calculated one from the Open Quantum Materials Database"}, "values": {"log_moment_slope_with_log_volume": 0.99, "hydrostatic_bulk_modulus_GPa": 263}, "ground_state": {"method": "r²SCAN", "program": "dft", "energy_above_hull_meV_per_atom": 21, "magnetic_order": "antiferromagnetic"}, "notes_on_the_results": {"notes": ["With 2% less and more volume (steps of 0.02 in ln V), and the shape and atoms relaxed, in the same magnetic order, the pressure changes by +5.53 and −5.00 GPa, which is a bulk modulus of 263 GPa. Each 1% of volume changes a by 0.31% and c by 0.38%.", "The integral of the spin density's size, which is 1.03 μB per atom, changes by −2.02% when squeezed and by +1.93% when stretched, so d ln m/d ln V is 0.99.", "The remaining notes are on the crystal's structure and ground state.", "In its magnetic order, a distortion strains the crystal by up to 0.3%, which is averaged out in the structure that is given."]}, "run_times": {"this_property": ["r²SCAN relaxation in a fixed cell, 6 runs (8 atoms, 800 k-points, spin-polarised, 1 step): 15 to 32 s each on 16 vCPUs (Intel Xeon), summing to 2.5 min."]}}